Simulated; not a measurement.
{"formula": "PaI3Cl", "space_group": "C2/m", "property": "relaxed structure and formation energy", "method": {"name": "r²SCAN+rVV10", "program": "dft", "known_error": "On compounds of Pa to Cm in our tests, with or without rVV10, it missed over 50 measured formation enthalpies by 0.07 to 0.08 eV per atom and 147 volumes by 2.2% on average. Its competing phases and elements may have used any of our builds. Put on one zero, their energies agreed within 0.13 meV per atom in nine of ten, but about one magnetic run in fifty ended in another state."}, "notes": ["The values with spin–orbit coupling rest on a further run, with no atom moved and the spins started along c. All the others leave it out. With Pa to Cm we haven't tested the coupling's effect on the formation energy against measurement, and it can differ much between functionals and between programs.", "The hull is built from a list of measured and predicted phases of these elements, in the same method. Most of those were relaxed by a learned potential and then loosely by DFT, which in a few left the potential's cell as it was.", "In our tests the cohesive energies of Th to Cm missed by up to 1 eV per atom.", "A label such as I1 counts that element's sites, in the structure's order.", "Our list of phases has no other structure of this formula, so none was compared.", "Few compounds of Pa have been made, so a missing competing phase is likelier than usual.", "A partly filled 5f shell has several states in r²SCAN, and a calculation can end in one that is up to 0.1 eV per atom above the lowest, with another gap and another ranking of the magnetic orders. An order of the 5f electrons can distort a crystal far more here than it really does: in our tests it strained a cubic one by 3.5%.", "The moments on protactinium are the spins alone, without the orbital moment, which opposes the spin and is usually as large or larger. The real moments on protactinium, and their order, may be quite different, or they may vanish.", "Protactinium has no stable isotope, so this crystal is radioactive.", "Its gap is called direct or indirect in the zone of the magnetic cell, which is twice as large as the crystal's primitive cell and folds its bands. r²SCAN puts the filled 5f levels of protactinium too high and the empty ones too low, so the real gap may be much wider than r²SCAN's, as it was by 1.5 to 2 eV in our tests of three dioxides.", "With spin–orbit coupling a gap in r²SCAN+rVV10 is usually too narrow, so it needn't be nearer the real one than the gap without.", "r²SCAN+rVV10 can choose the wrong magnetic order, or give one to a crystal that really has none."], "caution": "Some of these results are doubtful; see the notes after them.", "structure": {"cell": {"a": 13.691, "b": 8.73, "c": 9.755, "beta": 133.2}, "sites": [["Pa", "4e", 0.25, 0.25, 0], ["I", "4i", 0.2177, 0, 0.1919], ["I", "8j", 0.0413, 0.2534, 0.3162], ["Cl", "4i", 0.2688, 0, 0.8483]], "relaxed_in": "r²SCAN+rVV10", "before_relaxation": {"source": "a calculated one from the Alexandria database", "space_group": "Imma", "cell": {"a": 8.667, "b": 10.635, "c": 11.078}, "sites": [["Pa", "4c", 0.25, 0.25, 0.25], ["I", "4e", 0, 0.25, 0.048], ["I", "8g", 0.25, 0.5257, 0.25], ["Cl", "4e", 0, 0.25, 0.4011]]}}, "values": {"formation_energy_eV_per_atom": -1.353, "energy_above_hull_meV_per_atom": 62, "cohesive_energy_eV_per_atom": 3.86, "band_gap_eV": 0.89, "gap_is_direct": true, "least_direct_gap_eV": 0.89, "density_g_per_cm3": 5.06, "volume_Å3_per_atom": 42.5, "magnetic_order": "antiferromagnetic", "kind_of_order_is_decided_in_this_method": true, "net_moment_μB_per_formula_unit": 0.0, "formation_energy_with_spin_orbit_eV_per_atom": -1.342, "band_gap_with_spin_orbit_eV": 0.71, "dimensions_of_bonding": 1, "is_polar": false, "nearest_neighbours_Å": {"Pa–Cl": 2.75, "Pa–I": 2.93}, "neighbours": {"Pa": "2 Cl at 2.75 Å and 4 I (2 at 2.93 and 2 at 3.10 Å) [PaCl₂I₄ octahedron, angles 83 to 97°]", "I1": "2 Pa at 3.10 Å (90° apart)", "I2": "1 Pa at 2.93 Å", "Cl": "2 Pa at 2.75 Å (105° apart)"}, "lowest_mixture_of_other_formulas": [{"formula": "PaI4", "space_group": "P2_1/c", "share_of_atoms": 0.75, "formation_energy_eV_per_atom": -1.122, "structure_is_by_analogy": true}, {"formula": "PaCl4", "space_group": "I4_1/amd", "share_of_atoms": 0.25, "formation_energy_eV_per_atom": -2.295, "structure_is_from": "the Materials Project"}], "energy_above_that_mixture_meV_per_atom": 62}, "notes_on_the_results": {"notes": ["DFT reaches this structure both by itself and after a learned potential has taken the relaxation's first steps. No distortion of lower symmetry was looked for, except any that an order of spins or orbitals brings, so the crystal may be unstable against one.", "The crystal's relaxation began in space group Imma with 10 atoms in the primitive cell, and didn't keep that symmetry.", "Through its 4 I and 2 Cl, Pa shares edges with 2 Pa.", "The strongest bonds, judged by their lengths, form chains, and the shortest contact between those is I–I at 4.03 Å.", "The formation energy is relative to tetragonal Pa, solid I₂ and Cl₂ molecules.", "Spin–orbit coupling changes the gap by at most a third, and on average narrows the direct gaps by under a third of the least one, so the bands are taken not to be inverted by it. Its band edges weren't searched for again with spin–orbit coupling, so its gap with that may be too wide."]}, "run_times": {"relaxation_and_ground_state": ["The learned potential PET-MAD, first guess at the structure, which DFT may not use (10 atoms): 9 s on 4 vCPUs (AMD EPYC).", "r²SCAN+rVV10 single point, 9 runs (10 atoms): from 16 s (3×3×3 k-mesh, light settings) to 56 s (48 k-points, spin-polarised, light settings) on 4 vCPUs (Intel Xeon), summing to 6.2 min.", "r²SCAN+rVV10 single point, 14 runs (spin-polarised): from 16 s to 40 s (both of those: 20 atoms, 16 k-points, light settings) on 16 vCPUs (Intel Xeon), summing to 5.9 min.", "r²SCAN+rVV10 relaxation, 11 runs (spin-polarised): from 9 s (10 atoms, 3×3×3 k-mesh, 2 steps) to 2.3 min (20 atoms, 24 k-points, 10 steps) on 16 vCPUs, summing to 11 min.", "r²SCAN+rVV10 single point with band energies, 3 runs (20 atoms, spin-polarised): from 37 s (18 k-points, bands at 9 k-points) to 99 s (48 k-points, bands at 19 k-points) on 16 vCPUs (Intel Xeon), summing to 3.6 min.", "r²SCAN+rVV10+SOC single point with band energies (20 atoms, 18 k-points, bands at 9 k-points): 1.9 min on 16 vCPUs (Intel Xeon).", "Together these used 6.3 vCPU-hours."]}}